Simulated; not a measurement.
{"material": "amorphous La₀.₈Si₀.₂O₀.₉₇N₀.₄₂ on 4H-SiC", "family": "amorphous insulators on GaN and silicon carbide", "design": {"channel": "4H-SiC", "host": "La", "guest": "Si", "share": 0.2, "nitrogen": 0.3}, "what": "one periodic stack of amorphous La₀.₈Si₀.₂O₀.₉₇N₀.₄₂ and 4H-SiC(0001), with two interfaces", "formula": "La32C120H24N20O46Si128", "method": "Quenched from the melt with the learned potential PET-MAD, and partly relaxed in r²SCAN with the channel's inner planes held. The barriers use this stack's line-up, HSE06 edges for the channel, and dielectric-dependent PBE0 edges for the vibrating glass. The channel is two mirrored halves, whose backs are capped with hydrogen and face each other across a gap.", "check_against_measurements": {"summary": "Barriers for holes were compared with 18 photoemission values from three groups, mostly of simple oxides on GaN. A change of insulator within one group's values was 0.63 eV off, against 1.03 eV for predicting no change, but among the metal oxides alone it was hardly better than predicting no change. Barriers for electrons failed the same check (1.6 eV off, no better than no change), and oxynitrides, the interface's own dipole and the other properties are unchecked.", "properties": {"barrier for holes": {"bar": "missed, with an error in a change of 0.63 eV, where 0.5 was allowed and predicting no change gives 1.03", "least_change_taken_as_resolved": "0.65 eV"}}, "failed": {"barrier for electrons": "an error in a change of 1.63 eV, against a bar of 0.50 and 1.60 for predicting no change"}}, "known_limit": "Against 12 measured cases on GaN and SiC, ten of this method's conduction edges were within about 0.8 eV, as often high as low. MgO's was about 3 eV too low, and that of an oxide of Al and Ti 1.5 eV too high. So a change in the barrier for electrons between insulators was no better than predicting none.", "caveats": ["By our own rule, a cell is partly crystallised if its cations' strongest Bragg peak is over half a perfect crystal's. Glassy ones have 0.15 to 0.4 of it, and some lie between.", "The hybrid's gaps of these glasses can miss those of real films by about 2 eV either way. Silica's is 9.9 eV against a measured 8.9 (Afanas'ev and Stesmans, 2000), and MgO's barriers on GaN are 2.3 eV for holes and 0.1 for electrons, against a measured 1.2 and 2.8 (Supardan and colleagues, 2019)."], "quench_ps": 13.8, "partly_crystallised": false, "strongest_bragg_peak_of_the_cations": 0.445, "barriers_ev": {"electrons": -0.087, "holes": 0.674}, "r2scan_gap_at_one_k_point_ev": 1.305, "largest_force_left_ev_angstrom": 0.194, "structure_from_learned_potential": {"lattice_angstrom": [[9.228, 5.328, 0.0], [-9.228, 5.328, 0.0], [0.0, 0.0, 47.157]], "sites_fractional": [["Si", 0.006, 0.5053, 0.5816], ["Si", 0.1685, 0.836, 0.5841], ["Si", 0.002, 0.0057, 0.5814], ["Si", 0.1656, 0.3358, 0.5827], ["Si", 0.3413, 0.6672, 0.5817], ["Si", 0.3273, 0.1683, 0.5807], ["Si", 0.495, 0.4948, 0.5743], ["Si", 0.668, 0.8338, 0.5818], ["Si", 0.5002, 0.9992, 0.5809], ["Si", 0.6569, 0.3276, 0.5817], ["Si", 0.8261, 0.6582, 0.5852], ["Si", 0.8328, 0.174, 0.5834], ["C", 0.173, 0.6719, 0.5688], ["C", 0.3324, 0.001, 0.5685], ["C", 0.1635, 0.1685, 0.5665], ["C", 0.3297, 0.4994, 0.5664], ["C", 0.5031, 0.8339, 0.5676], ["C", 0.4965, 0.3291, 0.566], ["C", 0.6663, 0.6664, 0.5678], ["C", 0.8329, 0.0035, 0.5693], ["C", 0.6654, 0.1668, 0.5678], ["C", 0.8308, 0.4968, 0.5693], ["C", 0.9967, 0.8314, 0.5706], ["C", 0.9995, 0.336, 0.5684], ["Si", 0.1681, 0.6681, 0.5285], ["Si", 0.3325, 0.9997, 0.5283], ["Si", 0.1657, 0.1668, 0.5276], ["Si", 0.332, 0.4996, 0.527], ["Si", 0.5005, 0.8334, 0.5278], ["Si", 0.4995, 0.3323, 0.5267], ["Si", 0.6671, 0.6669, 0.5277], ["Si", 0.8333, 0.0012, 0.5285], ["Si", 0.6669, 0.167, 0.528], ["Si", 0.833, 0.4995, 0.5287], ["Si", 0.9995, 0.8326, 0.5292], ["Si", 0.9996, 0.3334, 0.5284], ["C", 0.1667, 0.5, 0.5145], ["C", 0.3333, 0.8333, 0.5145], ["C", 0.1667, 1.0, 0.5145], ["C", 0.3333, 0.3333, 0.5145], ["C", 0.5, 0.6667, 0.5145], ["C", 0.5, 0.1667, 0.5145], ["C", 0.6667, 0.5, 0.5145], ["C", 0.8333, 0.8333, 0.5145], ["C", 0.6667, 1.0, 0.5145], ["C", 0.8333, 0.3333, 0.5145], ["C", 0.0, 0.6667, 0.5145], ["C", 0.0, 0.1667, 0.5145], ["Si", 0.1667, 0.5, 0.4743], ["Si", 0.3333, 0.8333, 0.4743], ["Si", 0.1667, 1.0, 0.4743], ["Si", 0.3333, 0.3333, 0.4743], ["Si", 0.5, 0.6667, 0.4743], ["Si", 0.5, 0.1667, 0.4743], ["Si", 0.6667, 0.5, 0.4743], ["Si", 0.8333, 0.8333, 0.4743], ["Si", 0.6667, 1.0, 0.4743], ["Si", 0.8333, 0.3333, 0.4743], ["Si", 0.0, 0.6667, 0.4743], ["Si", 0.0, 0.1667, 0.4743], ["C", 0.1667, 0.6667, 0.461], ["C", 0.3333, 0.0, 0.461], ["C", 0.1667, 0.1667, 0.461], ["C", 0.3333, 0.5, 0.461], ["C", 0.5, 0.8333, 0.461], ["C", 0.5, 0.3333, 0.461], ["C", 0.6667, 0.6667, 0.461], ["C", 0.8333, 0.0, 0.461], ["C", 0.6667, 0.1667, 0.461], ["C", 0.8333, 0.5, 0.461], ["C", 0.0, 0.8333, 0.461], ["C", 0.0, 0.3333, 0.461], ["Si", 0.1667, 0.6667, 0.4209], ["Si", 0.3333, 0.0, 0.4209], ["Si", 0.1667, 0.1667, 0.4209], ["Si", 0.3333, 0.5, 0.4209], ["Si", 0.5, 0.8333, 0.4209], ["Si", 0.5, 0.3333, 0.4209], ["Si", 0.6667, 0.6667, 0.4209], ["Si", 0.8333, 0.0, 0.4209], ["Si", 0.6667, 0.1667, 0.4209], ["Si", 0.8333, 0.5, 0.4209], ["Si", 0.0, 0.8333, 0.4209], ["Si", 0.0, 0.3333, 0.4209], ["C", 1.0, 0.5, 0.4077], ["C", 0.1667, 0.8333, 0.4077], ["C", 0.0, 0.0, 0.4077], ["C", 0.1667, 0.3333, 0.4077], ["C", 0.3333, 0.6667, 0.4077], ["C", 0.3333, 0.1667, 0.4077], ["C", 0.5, 0.5, 0.4077], ["C", 0.6667, 0.8333, 0.4077], ["C", 0.5, 1.0, 0.4077], ["C", 0.6667, 0.3333, 0.4077], ["C", 0.8333, 0.6667, 0.4077], ["C", 0.8333, 0.1667, 0.4077], ["Si", 1.0, 0.5, 0.3676], ["Si", 0.1667, 0.8333, 0.3676], ["Si", 0.0, 0.0, 0.3676], ["Si", 0.1667, 0.3333, 0.3676], ["Si", 0.3333, 0.6667, 0.3676], ["Si", 0.3333, 0.1667, 0.3676], ["Si", 0.5, 0.5, 0.3676], ["Si", 0.6667, 0.8333, 0.3676], ["Si", 0.5, 1.0, 0.3676], ["Si", 0.6667, 0.3333, 0.3676], ["Si", 0.8333, 0.6667, 0.3676], ["Si", 0.8333, 0.1667, 0.3676], ["C", 0.1667, 0.6667, 0.3542], ["C", 0.3333, 0.0, 0.3542], ["C", 0.1667, 0.1667, 0.3542], ["C", 0.3333, 0.5, 0.3542], ["C", 0.5, 0.8333, 0.3542], ["C", 0.5, 0.3333, 0.3542], ["C", 0.6667, 0.6667, 0.3542], ["C", 0.8333, 0.0, 0.3542], ["C", 0.6667, 0.1667, 0.3542], ["C", 0.8333, 0.5, 0.3542], ["C", 0.0, 0.8333, 0.3542], ["C", 0.0, 0.3333, 0.3542], ["H", 0.1667, 0.6667, 0.3315], ["H", 0.3333, 0.0, 0.3315], ["H", 0.1667, 0.1667, 0.3315], ["H", 0.3333, 0.5, 0.3315], ["H", 0.5, 0.8333, 0.3315], ["H", 0.5, 0.3333, 0.3315], ["H", 0.6667, 0.6667, 0.3315], ["H", 0.8333, 0.0, 0.3315], ["H", 0.6667, 0.1667, 0.3315], ["H", 0.8333, 0.5, 0.3315], ["H", 0.0, 0.8333, 0.3315], ["H", 0.0, 0.3333, 0.3315], ["Si", 0.9981, 0.5004, 0.0], ["Si", 0.1655, 0.8339, 0.0019], ["Si", 0.0055, 0.0056, 0.9989], ["Si", 0.1659, 0.335, 0.0004], ["Si", 0.3301, 0.6646, 0.0016], ["Si", 0.3335, 0.1753, 0.9996], ["Si", 0.4994, 0.5058, 0.0002], ["Si", 0.6704, 0.8348, 0.9981], ["Si", 0.5001, 0.0008, 0.9977], ["Si", 0.6686, 0.331, 0.9992], ["Si", 0.833, 0.6667, 0.9985], ["Si", 0.835, 0.1656, 0.9999], ["C", 0.1653, 0.667, 0.0144], ["C", 0.3343, 0.0046, 0.0117], ["C", 0.1683, 0.1709, 0.0138], ["C", 0.3319, 0.5003, 0.0143], ["C", 0.5002, 0.8337, 0.0116], ["C", 0.5024, 0.337, 0.0124], ["C", 0.6687, 0.6691, 0.0127], ["C", 0.8354, 0.9995, 0.0128], ["C", 0.6659, 0.1641, 0.0129], ["C", 0.8327, 0.5001, 0.0128], ["C", 0.999, 0.8348, 0.0131], ["C", 0.9999, 0.3354, 0.0132], ["Si", 0.166, 0.6663, 0.054], ["Si", 0.334, 0.0014, 0.053], ["Si", 0.1669, 0.1675, 0.0536], ["Si", 0.333, 0.4998, 0.0539], ["Si", 0.5007, 0.8339, 0.0528], ["Si", 0.5005, 0.334, 0.053], ["Si", 0.6676, 0.6675, 0.053], ["Si", 0.8336, 0.9994, 0.053], ["Si", 0.6663, 0.1659, 0.053], ["Si", 0.8332, 0.5, 0.0531], ["Si", 0.9991, 0.8335, 0.0532], ["Si", 0.9999, 0.3338, 0.0534], ["C", 0.1667, 0.5, 0.0666], ["C", 0.3333, 0.8333, 0.0666], ["C", 0.1667, 1.0, 0.0666], ["C", 0.3333, 0.3333, 0.0666], ["C", 0.5, 0.6667, 0.0666], ["C", 0.5, 0.1667, 0.0666], ["C", 0.6667, 0.5, 0.0666], ["C", 0.8333, 0.8333, 0.0666], ["C", 0.6667, 1.0, 0.0666], ["C", 0.8333, 0.3333, 0.0666], ["C", 0.0, 0.6667, 0.0666], ["C", 0.0, 0.1667, 0.0666], ["Si", 0.1667, 0.5, 0.1068], ["Si", 0.3333, 0.8333, 0.1068], ["Si", 0.1667, 1.0, 0.1068], ["Si", 0.3333, 0.3333, 0.1068], ["Si", 0.5, 0.6667, 0.1068], ["Si", 0.5, 0.1667, 0.1068], ["Si", 0.6667, 0.5, 0.1068], ["Si", 0.8333, 0.8333, 0.1068], ["Si", 0.6667, 1.0, 0.1068], ["Si", 0.8333, 0.3333, 0.1068], ["Si", 0.0, 0.6667, 0.1068], ["Si", 0.0, 0.1667, 0.1068], ["C", 0.1667, 0.6667, 0.1202], ["C", 0.3333, 0.0, 0.1202], ["C", 0.1667, 0.1667, 0.1202], ["C", 0.3333, 0.5, 0.1202], ["C", 0.5, 0.8333, 0.1202], ["C", 0.5, 0.3333, 0.1202], ["C", 0.6667, 0.6667, 0.1202], ["C", 0.8333, 0.0, 0.1202], ["C", 0.6667, 0.1667, 0.1202], ["C", 0.8333, 0.5, 0.1202], ["C", 0.0, 0.8333, 0.1202], ["C", 0.0, 0.3333, 0.1202], ["Si", 0.1667, 0.6667, 0.1602], ["Si", 0.3333, 0.0, 0.1602], ["Si", 0.1667, 0.1667, 0.1602], ["Si", 0.3333, 0.5, 0.1602], ["Si", 0.5, 0.8333, 0.1602], ["Si", 0.5, 0.3333, 0.1602], ["Si", 0.6667, 0.6667, 0.1602], ["Si", 0.8333, 0.0, 0.1602], ["Si", 0.6667, 0.1667, 0.1602], ["Si", 0.8333, 0.5, 0.1602], ["Si", 0.0, 0.8333, 0.1602], ["Si", 0.0, 0.3333, 0.1602], ["C", 1.0, 0.5, 0.1734], ["C", 0.1667, 0.8333, 0.1734], ["C", 0.0, 0.0, 0.1734], ["C", 0.1667, 0.3333, 0.1734], ["C", 0.3333, 0.6667, 0.1734], ["C", 0.3333, 0.1667, 0.1734], ["C", 0.5, 0.5, 0.1734], ["C", 0.6667, 0.8333, 0.1734], ["C", 0.5, 1.0, 0.1734], ["C", 0.6667, 0.3333, 0.1734], ["C", 0.8333, 0.6667, 0.1734], ["C", 0.8333, 0.1667, 0.1734], ["Si", 1.0, 0.5, 0.2136], ["Si", 0.1667, 0.8333, 0.2136], ["Si", 0.0, 0.0, 0.2136], ["Si", 0.1667, 0.3333, 0.2136], ["Si", 0.3333, 0.6667, 0.2136], ["Si", 0.3333, 0.1667, 0.2136], ["Si", 0.5, 0.5, 0.2136], ["Si", 0.6667, 0.8333, 0.2136], ["Si", 0.5, 1.0, 0.2136], ["Si", 0.6667, 0.3333, 0.2136], ["Si", 0.8333, 0.6667, 0.2136], ["Si", 0.8333, 0.1667, 0.2136], ["C", 0.1667, 0.6667, 0.2269], ["C", 0.3333, 0.0, 0.2269], ["C", 0.1667, 0.1667, 0.2269], ["C", 0.3333, 0.5, 0.2269], ["C", 0.5, 0.8333, 0.2269], ["C", 0.5, 0.3333, 0.2269], ["C", 0.6667, 0.6667, 0.2269], ["C", 0.8333, 0.0, 0.2269], ["C", 0.6667, 0.1667, 0.2269], ["C", 0.8333, 0.5, 0.2269], ["C", 0.0, 0.8333, 0.2269], ["C", 0.0, 0.3333, 0.2269], ["H", 0.1667, 0.6667, 0.2496], ["H", 0.3333, 0.0, 0.2496], ["H", 0.1667, 0.1667, 0.2496], ["H", 0.3333, 0.5, 0.2496], ["H", 0.5, 0.8333, 0.2496], ["H", 0.5, 0.3333, 0.2496], ["H", 0.6667, 0.6667, 0.2496], ["H", 0.8333, 0.0, 0.2496], ["H", 0.6667, 0.1667, 0.2496], ["H", 0.8333, 0.5, 0.2496], ["H", 0.0, 0.8333, 0.2496], ["H", 0.0, 0.3333, 0.2496], ["O", 0.5367, 0.5239, 0.7365], ["La", 0.4869, 0.2812, 0.8664], ["La", 0.9728, 0.5279, 0.8874], ["O", 0.6699, 0.3226, 0.9648], ["La", 0.7884, 0.2745, 0.7725], ["O", 0.6706, 0.8209, 0.6166], ["O", 0.8612, 0.54, 0.806], ["O", 0.7782, 0.0667, 0.7984], ["N", 0.4327, 0.7721, 0.7468], ["La", 0.5976, 0.4512, 0.9349], ["N", 0.437, 0.5544, 0.7993], ["O", 0.611, 0.299, 0.8161], ["N", 0.3151, 0.1802, 0.6161], ["O", 0.5908, 0.8523, 0.8438], ["La", 0.1099, 0.536, 0.8121], ["La", 0.4845, 0.7389, 0.9273], ["O", 0.3926, 0.8743, 0.9041], ["La", 0.4721, 0.9906, 0.7171], ["O", 0.9118, 0.2854, 0.8927], ["N", 0.7952, 0.6348, 0.621], ["O", 0.823, 0.1858, 0.6179], ["La", 0.6748, 0.9898, 0.6502], ["O", 0.3456, 0.045, 0.848], ["La", 0.6217, 0.3928, 0.7079], ["Si", 0.286, 0.7727, 0.7633], ["O", 0.6236, 0.3106, 0.6158], ["O", 0.6743, 0.8332, 0.9633], ["O", 0.5236, 0.214, 0.9099], ["O", 0.9593, 0.9228, 0.7466], ["La", 0.3651, 0.83, 0.8561], ["O", 0.4369, 0.8824, 0.6726], ["La", 0.3681, 0.0672, 0.7942], ["O", 0.4449, 0.4213, 0.6743], ["O", 0.3214, 0.3427, 0.8426], ["O", 0.5609, 0.1529, 0.7573], ["Si", 0.162, 0.4935, 0.9515], ["La", 0.9932, 0.1042, 0.7822], ["N", 0.3117, 0.8059, 0.7998], ["O", 0.1555, 0.35, 0.7974], ["N", 0.1629, 0.595, 0.8577], ["O", 0.9396, 0.2296, 0.7446], ["La", 0.5723, 0.8172, 0.7933], ["La", 0.7118, 0.1583, 0.9301], ["N", 0.1652, 0.3397, 0.9627], ["La", 0.981, 0.2288, 0.6948], ["O", 0.3057, 0.6393, 0.9665], ["La", 0.7329, 0.7761, 0.719], ["La", 0.1743, 0.3546, 0.8838], ["O", 0.1415, 0.6024, 0.7597], ["O", 0.883, 0.8441, 0.876], ["O", 0.8663, 0.3354, 0.8318], ["Si", 0.1685, 0.1859, 0.9481], ["La", 0.6606, 0.6763, 0.8601], ["O", 0.0376, 0.7274, 0.919], ["La", 0.9424, 0.8288, 0.6518], ["La", 0.3127, 0.9963, 0.9299], ["N", 0.0176, 0.5188, 0.9621], ["La", 0.8679, 0.8874, 0.9284], ["N", 0.2359, 0.8885, 0.7472], ["La", 0.7952, 0.0969, 0.8567], ["La", 0.4164, 0.0945, 0.6473], ["O", 0.0202, 0.1535, 0.8497], ["La", 0.1392, 0.9913, 0.7125], ["Si", 0.0072, 0.6754, 0.9519], ["O", 0.323, 0.1937, 0.9639], ["O", 0.3453, 0.2763, 0.7874], ["Si", 0.7698, 0.416, 0.8309], ["N", 0.8488, 0.6653, 0.9617], ["O", 0.0236, 0.5218, 0.6159], ["O", 0.1936, 0.5258, 0.9183], ["N", 0.1633, 0.162, 0.6658], ["N", 0.0268, 0.4717, 0.6812], ["La", 0.2175, 0.6766, 0.6494], ["O", 0.3683, 0.6591, 0.6157], ["O", 0.8403, 0.1636, 0.9659], ["Si", 0.3169, 0.3825, 0.8091], ["O", 0.122, 0.8148, 0.6811], ["O", 0.1737, 0.8385, 0.6191], ["O", 0.7501, 0.7388, 0.783], ["O", 0.492, 0.9972, 0.9627], ["Si", 0.3086, 0.272, 0.6869], ["La", 0.004, 0.614, 0.7135], ["N", 0.5265, 0.5716, 0.8989], ["N", 0.382, 0.1675, 0.6993], ["O", 0.0951, 0.9691, 0.807], ["O", 0.6734, 0.2036, 0.6769], ["N", 0.8273, 0.9561, 0.6842], ["N", 0.7386, 0.4778, 0.8611], ["O", 0.4935, 0.5207, 0.966], ["O", 0.0196, 0.032, 0.6166], ["O", 0.7954, 0.4745, 0.7461], ["O", 0.7113, 0.959, 0.9065], ["La", 0.0985, 0.9991, 0.8575], ["O", 0.5034, 0.992, 0.6151], ["La", 0.3122, 0.4984, 0.7474], ["La", 0.8285, 0.4038, 0.6449], ["La", 0.5474, 0.5681, 0.6339], ["N", 0.7959, 0.6328, 0.6907], ["N", 0.1786, 0.1626, 0.9121], ["O", 0.2238, 0.3008, 0.7139], ["Si", 0.1705, 0.189, 0.6299], ["La", 0.9852, 0.7688, 0.7796], ["La", 0.614, 0.4889, 0.7806], ["N", 0.0343, 0.0297, 0.9631], ["O", 0.1555, 0.8153, 0.9668], ["N", 0.1744, 0.3383, 0.6183]]}, "structure_after_r2scan": {"lattice_angstrom": [[9.228, 5.328, 0.0], [-9.228, 5.328, 0.0], [0.0, 0.0, 47.157]], "sites_fractional": [["Si", 0.0041, 0.502, 0.5816], ["Si", 0.1669, 0.8324, 0.5833], ["Si", 0.0036, 0.0047, 0.5813], ["Si", 0.1658, 0.3341, 0.5831], ["Si", 0.3416, 0.6697, 0.5811], ["Si", 0.3307, 0.1687, 0.5815], ["Si", 0.4967, 0.4999, 0.5693], ["Si", 0.6681, 0.8318, 0.5817], ["Si", 0.5007, 0.0008, 0.5816], ["Si", 0.6645, 0.3324, 0.5813], ["Si", 0.8295, 0.6587, 0.5839], ["Si", 0.8323, 0.1694, 0.5832], ["C", 0.1712, 0.6689, 0.5686], ["C", 0.3327, 0.0006, 0.5688], ["C", 0.1665, 0.1687, 0.567], ["C", 0.3295, 0.4993, 0.5666], ["C", 0.5042, 0.836, 0.5677], ["C", 0.4994, 0.3328, 0.5668], ["C", 0.6675, 0.6658, 0.5673], ["C", 0.8342, 0.0016, 0.5692], ["C", 0.6662, 0.1675, 0.5682], ["C", 0.8343, 0.4982, 0.5684], ["C", 0.9978, 0.8315, 0.57], ["C", 0.9999, 0.3336, 0.5687], ["Si", 0.1677, 0.6678, 0.5284], ["Si", 0.3322, 0.9993, 0.5285], ["Si", 0.1658, 0.1664, 0.5278], ["Si", 0.3308, 0.4994, 0.5264], ["Si", 0.5008, 0.8346, 0.528], ["Si", 0.4998, 0.3318, 0.5264], ["Si", 0.6683, 0.6676, 0.5267], ["Si", 0.8334, 0.0011, 0.5286], ["Si", 0.6674, 0.1671, 0.5282], ["Si", 0.8342, 0.4996, 0.5284], ["Si", 0.9999, 0.8326, 0.529], ["Si", 0.9994, 0.3324, 0.5286], ["C", 0.1667, 0.5, 0.5145], ["C", 0.3333, 0.8333, 0.5145], ["C", 0.1667, 1.0, 0.5145], ["C", 0.3333, 0.3333, 0.5145], ["C", 0.5, 0.6667, 0.5145], ["C", 0.5, 0.1667, 0.5145], ["C", 0.6667, 0.5, 0.5145], ["C", 0.8333, 0.8333, 0.5145], ["C", 0.6667, 1.0, 0.5145], ["C", 0.8333, 0.3333, 0.5145], ["C", 0.0, 0.6667, 0.5145], ["C", 0.0, 0.1667, 0.5145], ["Si", 0.1667, 0.5, 0.4743], ["Si", 0.3333, 0.8333, 0.4743], ["Si", 0.1667, 1.0, 0.4743], ["Si", 0.3333, 0.3333, 0.4743], ["Si", 0.5, 0.6667, 0.4743], ["Si", 0.5, 0.1667, 0.4743], ["Si", 0.6667, 0.5, 0.4743], ["Si", 0.8333, 0.8333, 0.4743], ["Si", 0.6667, 1.0, 0.4743], ["Si", 0.8333, 0.3333, 0.4743], ["Si", 0.0, 0.6667, 0.4743], ["Si", 0.0, 0.1667, 0.4743], ["C", 0.1667, 0.6667, 0.461], ["C", 0.3333, 0.0, 0.461], ["C", 0.1667, 0.1667, 0.461], ["C", 0.3333, 0.5, 0.461], ["C", 0.5, 0.8333, 0.461], ["C", 0.5, 0.3333, 0.461], ["C", 0.6667, 0.6667, 0.461], ["C", 0.8333, 0.0, 0.461], ["C", 0.6667, 0.1667, 0.461], ["C", 0.8333, 0.5, 0.461], ["C", 0.0, 0.8333, 0.461], ["C", 0.0, 0.3333, 0.461], ["Si", 0.1667, 0.6667, 0.4209], ["Si", 0.3333, 0.0, 0.4209], ["Si", 0.1667, 0.1667, 0.4209], ["Si", 0.3333, 0.5, 0.4209], ["Si", 0.5, 0.8333, 0.4209], ["Si", 0.5, 0.3333, 0.4209], ["Si", 0.6667, 0.6667, 0.4209], ["Si", 0.8333, 0.0, 0.4209], ["Si", 0.6667, 0.1667, 0.4209], ["Si", 0.8333, 0.5, 0.4209], ["Si", 0.0, 0.8333, 0.4209], ["Si", 0.0, 0.3333, 0.4209], ["C", 1.0, 0.5, 0.4077], ["C", 0.1667, 0.8333, 0.4077], ["C", 0.0, 0.0, 0.4077], ["C", 0.1667, 0.3333, 0.4077], ["C", 0.3333, 0.6667, 0.4077], ["C", 0.3333, 0.1667, 0.4077], ["C", 0.5, 0.5, 0.4077], ["C", 0.6667, 0.8333, 0.4077], ["C", 0.5, 1.0, 0.4077], ["C", 0.6667, 0.3333, 0.4077], ["C", 0.8333, 0.6667, 0.4077], ["C", 0.8333, 0.1667, 0.4077], ["Si", 1.0, 0.5, 0.3676], ["Si", 0.1667, 0.8333, 0.3676], ["Si", 0.0, 0.0, 0.3676], ["Si", 0.1667, 0.3333, 0.3676], ["Si", 0.3333, 0.6667, 0.3676], ["Si", 0.3333, 0.1667, 0.3676], ["Si", 0.5, 0.5, 0.3676], ["Si", 0.6667, 0.8333, 0.3676], ["Si", 0.5, 1.0, 0.3676], ["Si", 0.6667, 0.3333, 0.3676], ["Si", 0.8333, 0.6667, 0.3676], ["Si", 0.8333, 0.1667, 0.3676], ["C", 0.1667, 0.6667, 0.3542], ["C", 0.3333, 0.0, 0.3542], ["C", 0.1667, 0.1667, 0.3542], ["C", 0.3333, 0.5, 0.3542], ["C", 0.5, 0.8333, 0.3542], ["C", 0.5, 0.3333, 0.3542], ["C", 0.6667, 0.6667, 0.3542], ["C", 0.8333, 0.0, 0.3542], ["C", 0.6667, 0.1667, 0.3542], ["C", 0.8333, 0.5, 0.3542], ["C", 0.0, 0.8333, 0.3542], ["C", 0.0, 0.3333, 0.3542], ["H", 0.1667, 0.6667, 0.3315], ["H", 0.3333, 0.0, 0.3315], ["H", 0.1667, 0.1667, 0.3315], ["H", 0.3333, 0.5, 0.3315], ["H", 0.5, 0.8333, 0.3315], ["H", 0.5, 0.3333, 0.3315], ["H", 0.6667, 0.6667, 0.3315], ["H", 0.8333, 0.0, 0.3315], ["H", 0.6667, 0.1667, 0.3315], ["H", 0.8333, 0.5, 0.3315], ["H", 0.0, 0.8333, 0.3315], ["H", 0.0, 0.3333, 0.3315], ["Si", 0.9977, 0.4976, 0.0003], ["Si", 0.1632, 0.8305, 0.0016], ["Si", 0.0043, 0.0033, 0.9993], ["Si", 0.1658, 0.3319, 0.001], ["Si", 0.3292, 0.6621, 0.0016], ["Si", 0.3329, 0.1723, 0.0003], ["Si", 0.4991, 0.5043, 0.0002], ["Si", 0.6701, 0.8335, 0.9985], ["Si", 0.4973, 0.9973, 0.9986], ["Si", 0.6676, 0.3286, 0.9996], ["Si", 0.8323, 0.6643, 0.9984], ["Si", 0.8349, 0.1645, 0.0002], ["C", 0.1651, 0.6655, 0.0143], ["C", 0.3317, 0.0013, 0.0119], ["C", 0.1677, 0.1683, 0.0142], ["C", 0.3318, 0.4986, 0.0143], ["C", 0.4992, 0.8311, 0.0118], ["C", 0.5018, 0.3355, 0.0125], ["C", 0.6683, 0.6674, 0.0128], ["C", 0.8348, 0.9984, 0.0131], ["C", 0.6648, 0.162, 0.0131], ["C", 0.8322, 0.4981, 0.0129], ["C", 0.998, 0.8326, 0.0131], ["C", 0.0, 0.3337, 0.0136], ["Si", 0.166, 0.6661, 0.0539], ["Si", 0.3331, 0.0006, 0.053], ["Si", 0.1667, 0.167, 0.0537], ["Si", 0.3331, 0.4995, 0.0538], ["Si", 0.5004, 0.8331, 0.0528], ["Si", 0.5004, 0.3338, 0.053], ["Si", 0.6677, 0.6671, 0.0529], ["Si", 0.8335, 0.9991, 0.053], ["Si", 0.6661, 0.1654, 0.0531], ["Si", 0.8332, 0.4997, 0.0531], ["Si", 0.9988, 0.8331, 0.0531], ["Si", 0.9999, 0.3336, 0.0535], ["C", 0.1667, 0.5, 0.0666], ["C", 0.3333, 0.8333, 0.0666], ["C", 0.1667, 1.0, 0.0666], ["C", 0.3333, 0.3333, 0.0666], ["C", 0.5, 0.6667, 0.0666], ["C", 0.5, 0.1667, 0.0666], ["C", 0.6667, 0.5, 0.0666], ["C", 0.8333, 0.8333, 0.0666], ["C", 0.6667, 1.0, 0.0666], ["C", 0.8333, 0.3333, 0.0666], ["C", 0.0, 0.6667, 0.0666], ["C", 0.0, 0.1667, 0.0666], ["Si", 0.1667, 0.5, 0.1068], ["Si", 0.3333, 0.8333, 0.1068], ["Si", 0.1667, 1.0, 0.1068], ["Si", 0.3333, 0.3333, 0.1068], ["Si", 0.5, 0.6667, 0.1068], ["Si", 0.5, 0.1667, 0.1068], ["Si", 0.6667, 0.5, 0.1068], ["Si", 0.8333, 0.8333, 0.1068], ["Si", 0.6667, 1.0, 0.1068], ["Si", 0.8333, 0.3333, 0.1068], ["Si", 0.0, 0.6667, 0.1068], ["Si", 0.0, 0.1667, 0.1068], ["C", 0.1667, 0.6667, 0.1202], ["C", 0.3333, 0.0, 0.1202], ["C", 0.1667, 0.1667, 0.1202], ["C", 0.3333, 0.5, 0.1202], ["C", 0.5, 0.8333, 0.1202], ["C", 0.5, 0.3333, 0.1202], ["C", 0.6667, 0.6667, 0.1202], ["C", 0.8333, 0.0, 0.1202], ["C", 0.6667, 0.1667, 0.1202], ["C", 0.8333, 0.5, 0.1202], ["C", 0.0, 0.8333, 0.1202], ["C", 0.0, 0.3333, 0.1202], ["Si", 0.1667, 0.6667, 0.1602], ["Si", 0.3333, 0.0, 0.1602], ["Si", 0.1667, 0.1667, 0.1602], ["Si", 0.3333, 0.5, 0.1602], ["Si", 0.5, 0.8333, 0.1602], ["Si", 0.5, 0.3333, 0.1602], ["Si", 0.6667, 0.6667, 0.1602], ["Si", 0.8333, 0.0, 0.1602], ["Si", 0.6667, 0.1667, 0.1602], ["Si", 0.8333, 0.5, 0.1602], ["Si", 0.0, 0.8333, 0.1602], ["Si", 0.0, 0.3333, 0.1602], ["C", 1.0, 0.5, 0.1734], ["C", 0.1667, 0.8333, 0.1734], ["C", 0.0, 0.0, 0.1734], ["C", 0.1667, 0.3333, 0.1734], ["C", 0.3333, 0.6667, 0.1734], ["C", 0.3333, 0.1667, 0.1734], ["C", 0.5, 0.5, 0.1734], ["C", 0.6667, 0.8333, 0.1734], ["C", 0.5, 1.0, 0.1734], ["C", 0.6667, 0.3333, 0.1734], ["C", 0.8333, 0.6667, 0.1734], ["C", 0.8333, 0.1667, 0.1734], ["Si", 1.0, 0.5, 0.2136], ["Si", 0.1667, 0.8333, 0.2136], ["Si", 0.0, 0.0, 0.2136], ["Si", 0.1667, 0.3333, 0.2136], ["Si", 0.3333, 0.6667, 0.2136], ["Si", 0.3333, 0.1667, 0.2136], ["Si", 0.5, 0.5, 0.2136], ["Si", 0.6667, 0.8333, 0.2136], ["Si", 0.5, 1.0, 0.2136], ["Si", 0.6667, 0.3333, 0.2136], ["Si", 0.8333, 0.6667, 0.2136], ["Si", 0.8333, 0.1667, 0.2136], ["C", 0.1667, 0.6667, 0.2269], ["C", 0.3333, 0.0, 0.2269], ["C", 0.1667, 0.1667, 0.2269], ["C", 0.3333, 0.5, 0.2269], ["C", 0.5, 0.8333, 0.2269], ["C", 0.5, 0.3333, 0.2269], ["C", 0.6667, 0.6667, 0.2269], ["C", 0.8333, 0.0, 0.2269], ["C", 0.6667, 0.1667, 0.2269], ["C", 0.8333, 0.5, 0.2269], ["C", 0.0, 0.8333, 0.2269], ["C", 0.0, 0.3333, 0.2269], ["H", 0.1667, 0.6667, 0.2496], ["H", 0.3333, 0.0, 0.2496], ["H", 0.1667, 0.1667, 0.2496], ["H", 0.3333, 0.5, 0.2496], ["H", 0.5, 0.8333, 0.2496], ["H", 0.5, 0.3333, 0.2496], ["H", 0.6667, 0.6667, 0.2496], ["H", 0.8333, 0.0, 0.2496], ["H", 0.6667, 0.1667, 0.2496], ["H", 0.8333, 0.5, 0.2496], ["H", 0.0, 0.8333, 0.2496], ["H", 0.0, 0.3333, 0.2496], ["O", 0.5525, 0.5101, 0.7385], ["La", 0.526, 0.2711, 0.8651], ["La", 0.9862, 0.5024, 0.8865], ["O", 0.6674, 0.3177, 0.9652], ["La", 0.8035, 0.2606, 0.7715], ["O", 0.6728, 0.8128, 0.6159], ["O", 0.8952, 0.5152, 0.8032], ["O", 0.7864, 0.0509, 0.7972], ["N", 0.4455, 0.7548, 0.747], ["La", 0.5932, 0.4378, 0.9355], ["N", 0.4392, 0.5345, 0.7996], ["O", 0.6456, 0.2837, 0.8151], ["N", 0.3284, 0.1873, 0.6172], ["O", 0.603, 0.8416, 0.8439], ["La", 0.1403, 0.5059, 0.8131], ["La", 0.4887, 0.7322, 0.9284], ["O", 0.3953, 0.8671, 0.9056], ["La", 0.4886, 0.9717, 0.7167], ["O", 0.852, 0.2597, 0.8946], ["N", 0.7947, 0.6318, 0.6192], ["O", 0.8201, 0.1729, 0.6179], ["La", 0.659, 0.9617, 0.6491], ["O", 0.3731, 0.0363, 0.8473], ["La", 0.6249, 0.3693, 0.7099], ["Si", 0.2971, 0.7513, 0.7635], ["O", 0.639, 0.3314, 0.6156], ["O", 0.6758, 0.8333, 0.9637], ["O", 0.5213, 0.2073, 0.9108], ["O", 0.9511, 0.8729, 0.7476], ["La", 0.3815, 0.8177, 0.8572], ["O", 0.4291, 0.8561, 0.6724], ["La", 0.3893, 0.053, 0.7948], ["O", 0.4459, 0.41, 0.6763], ["O", 0.3473, 0.3093, 0.8399], ["O", 0.5755, 0.1388, 0.7558], ["Si", 0.1593, 0.4853, 0.952], ["La", 0.9895, 0.0703, 0.7813], ["N", 0.321, 0.7856, 0.8001], ["O", 0.1716, 0.3098, 0.7951], ["N", 0.1977, 0.5713, 0.8586], ["O", 0.9426, 0.1954, 0.744], ["La", 0.583, 0.7995, 0.7941], ["La", 0.6955, 0.1364, 0.9321], ["N", 0.1658, 0.3348, 0.9634], ["La", 0.9708, 0.1984, 0.6947], ["O", 0.3039, 0.6335, 0.9664], ["La", 0.7338, 0.7509, 0.7174], ["La", 0.2536, 0.3896, 0.8835], ["O", 0.1551, 0.58, 0.7599], ["O", 0.8963, 0.879, 0.8726], ["O", 0.8994, 0.3321, 0.8361], ["Si", 0.1695, 0.1824, 0.9485], ["La", 0.6864, 0.6766, 0.8586], ["O", 0.0281, 0.7061, 0.9176], ["La", 0.9324, 0.8148, 0.6513], ["La", 0.3095, 0.9909, 0.9306], ["N", 0.0172, 0.5133, 0.9623], ["La", 0.876, 0.8827, 0.929], ["N", 0.2443, 0.8666, 0.7479], ["La", 0.8203, 0.0816, 0.8616], ["La", 0.3446, 0.019, 0.6482], ["O", 0.0593, 0.1839, 0.8538], ["La", 0.151, 0.978, 0.7162], ["Si", 0.0026, 0.6646, 0.9511], ["O", 0.3232, 0.1898, 0.9646], ["O", 0.3867, 0.2694, 0.7849], ["Si", 0.8022, 0.4077, 0.8299], ["N", 0.8473, 0.6607, 0.9615], ["O", 0.0136, 0.51, 0.6162], ["O", 0.1882, 0.5081, 0.9185], ["N", 0.1672, 0.1499, 0.6654], ["N", 0.0307, 0.4548, 0.6824], ["La", 0.2114, 0.6345, 0.649], ["O", 0.3647, 0.6605, 0.6148], ["O", 0.8436, 0.1655, 0.9663], ["Si", 0.3358, 0.3557, 0.807], ["O", 0.1268, 0.8162, 0.6806], ["O", 0.1666, 0.8274, 0.6183], ["O", 0.7703, 0.7239, 0.7967], ["O", 0.4837, 0.9891, 0.9638], ["Si", 0.3127, 0.2526, 0.687], ["La", 0.0109, 0.6031, 0.7135], ["N", 0.5182, 0.5513, 0.896], ["N", 0.3892, 0.1473, 0.6971], ["O", 0.1224, 0.9687, 0.8071], ["O", 0.711, 0.1721, 0.6822], ["N", 0.8217, 0.9277, 0.6834], ["N", 0.766, 0.4855, 0.8573], ["O", 0.495, 0.5186, 0.9658], ["O", 0.027, 0.0295, 0.6165], ["O", 0.8054, 0.4614, 0.7462], ["O", 0.7085, 0.9384, 0.9075], ["La", 0.1304, 0.0258, 0.8585], ["O", 0.5016, 0.9991, 0.6161], ["La", 0.3232, 0.477, 0.7471], ["La", 0.8274, 0.3671, 0.6468], ["La", 0.5523, 0.4995, 0.6316], ["N", 0.7935, 0.6011, 0.6897], ["N", 0.1859, 0.1559, 0.913], ["O", 0.2291, 0.2713, 0.7154], ["Si", 0.1756, 0.1873, 0.6299], ["La", 0.0102, 0.7536, 0.7837], ["La", 0.6388, 0.4835, 0.7825], ["N", 0.0344, 0.0266, 0.9634], ["O", 0.1486, 0.8086, 0.9662], ["N", 0.1776, 0.3375, 0.6189]]}, "definitions": "The barrier for holes is the channel's valence edge less the insulator's, and that for electrons is the insulator's conduction edge less the channel's. By our own rule, the glass's valence edge passes over one filled level for every 20 anions, which in oxides usually puts it 0.2 to 0.7 eV under the highest, and with nitrogen can put it further. Its conduction edge passes over up to as many empty levels that are spread over fewer than ten atoms.", "run_times": ["r²SCAN and HSE06 on the channel's crystal (8 atoms): 8 s on 16 vCPUs (Intel Xeon).", "melt, quench and vibrations of the glass with PET-MAD, 6 runs (98 atoms): 1,778 to 2,466 s each on 4 vCPUs (AMD EPYC).", "r²SCAN relaxation of the glass in the DFT code, 6 runs (98 atoms): 191 to 949 s each on 16 vCPUs (AMD EPYC, Intel Xeon).", "levels of the glass in the DFT code, once with HSE06 and twice with dielectric-dependent PBE0, 6 runs (98 atoms): 305 to 619 s each on 16 vCPUs (AMD EPYC, Intel Xeon).", "melt and quench of the insulator on the channel with PET-MAD, 10 runs (274 atoms): 828 to 1,574 s each on 16 vCPUs (AMD EPYC).", "r²SCAN relaxation of the stack in the DFT code, 10 runs (370 atoms): 290 to 992 s each on 16 vCPUs (Intel Xeon)."]}